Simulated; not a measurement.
{"formula": "ZrTi2NbN4", "space_group": "P2/m", "property": "electric field gradients and quadrupole couplings", "method": {"name": "r²SCAN", "program": "dft", "known_error": "In our tests on 74 crystals, 83 quadrupole couplings of various elements lay typically 10% from the measured ones, and within 25% four times in five, though small ones can be far off."}, "notes": ["The gradients are for atoms at rest. Vzz is the tensor's principal value of largest size. A coupling is the size of eQVzz/h, for the isotope's tabulated quadrupole moment Q (Stone, IAEA, INDC(NDS)-0833, 2021). A site's number counts its element's sites in the structure's order."], "caution": "Some of these results are doubtful; see the notes after them.", "structure": {"cell": {"a": 5.334, "b": 3.081, "c": 5.383, "beta": 109.41}, "sites": [["Zr", "1a", 0, 0, 0], ["Ti", "1f", 0, 0.5, 0.5], ["Ti", "1g", 0.5, 0, 0.5], ["Nb", "1e", 0.5, 0.5, 0], ["N", "2m", 0.2464, 0, 0.7328], ["N", "2n", 0.2578, 0.5, 0.2682]], "relaxed_in": "r²SCAN", "starting_structure": "a calculated one from the Alexandria database"}, "values": {"sites": {"Zr": {"Vzz_1e21_V_per_m2": -1.99, "asymmetry": 0.28, "isotope": "91Zr", "quadrupole_coupling_size_MHz": 8.45, "highest_NQR_line_MHz": 2.5}, "Ti1": {"Vzz_1e21_V_per_m2": 0.41, "asymmetry": 0.1, "isotope": "49Ti", "quadrupole_coupling_size_MHz": 2.47, "highest_NQR_line_MHz": 0.528}, "Ti2": {"Vzz_1e21_V_per_m2": 0.77, "asymmetry": 0.2, "isotope": "49Ti", "quadrupole_coupling_size_MHz": 4.61, "highest_NQR_line_MHz": 0.984}, "Nb": {"Vzz_1e21_V_per_m2": 1.08, "asymmetry": 0.77, "Vzz_axis": "along b", "isotope": "93Nb", "quadrupole_coupling_size_MHz": 8.33, "highest_NQR_line_MHz": 1.32}, "N1": {"Vzz_1e21_V_per_m2": -0.69, "asymmetry": 0.03, "isotope": "14N", "quadrupole_coupling_size_MHz": 0.342, "highest_NQR_line_MHz": 0.259}, "N2": {"Vzz_1e21_V_per_m2": 0.78, "asymmetry": 0.06, "isotope": "14N", "quadrupole_coupling_size_MHz": 0.385, "highest_NQR_line_MHz": 0.295}}}, "ground_state": {"method": "r²SCAN", "program": "dft", "energy_above_hull_meV_per_atom": 82, "magnetic_order": "none"}, "notes_on_the_results": {"notes": ["At Nb, a coarser mesh of k-points changes the gradient by 11%.", "By Löwdin's projections, Nb's d orbitals hold 3.94 electrons, and dxy + dx²−y² − (dxz + dyz)/2 − dz² is +0.02, with z along the axis of Vzz. These counts move charge from anions to cations, so they compare only between sites with like neighbours, and to about 0.03 electron. A positive imbalance makes Vzz more positive, but uneven p orbitals, which aren't counted, often outweigh it.", "At Zr, Ti1, Ti2, N1 and N2, a coarser mesh of k-points may change the gradient by up to a quarter, or by 0.04 × 10²¹ V/m² where it is small."]}, "run_times": {"this_property": ["r²SCAN single point with electric field gradients, 2 runs (8 atoms): 28 s (2,448 k-points) and 53 s (4,394 k-points) on 16 vCPUs (Intel Xeon).", "r²SCAN single point (8 atoms, 1,008 k-points): 21 s on 16 vCPUs (Intel Xeon).", "Together these used 27 vCPU-minutes."]}}